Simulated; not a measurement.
{"material": "amorphous Nb₀.₈Ta₀.₂O₂.₁₄N₀.₂₄ on Si", "family": "amorphous insulators on silicon, germanium and other cubic channels", "design": {"channel": "Si", "host": "Nb", "guest": "Ta", "share": 0.2, "nitrogen": 0.1}, "what": "one periodic stack of amorphous Nb₀.₈Ta₀.₂O₂.₁₄N₀.₂₄ and Si(001), with two interfaces", "formula": "Nb27Ta7N10O86Si88", "method": "A stack is periodic, with two abrupt interfaces on Si(001), and has no native oxide, interlayer, hydrogen or fixed charge. The insulator has just enough extra anions to take the electrons of the faces' cut bonds. The insulator was melted and quenched between the faces by the learned potential PET-MAD, with every mass set to 25 u, under restraints that keep the channel whole, its back bonds free of anions, the anions apart and the film unpolarised. Then r²SCAN relaxed it for up to about eight steps at one k-point, with the channel's inner planes held, and lined up the two sides by the potentials at their atoms. The insulator's edges are medians over 6 cells of the glass alone, which PET-MAD quenched and r²SCAN relaxed. They are from PBE0 with 1/ε∞ of exact exchange, in one snapshot of PET-MAD's zero-point and 300 K vibrations. The channel's edges are HSE06's at r²SCAN's lattice, with the valence edge raised as spin–orbit coupling raises r²SCAN's. The code is our DFT code, but for the channel's lattice and spin–orbit shift and the glass's ε∞, which are VASP's.", "check_against_measurements": {"summary": "This method failed its check, against internal photoemission from one group on 12 channels and photoemission from seven groups on silicon. Between channels, a change in the insulator's conduction edge over the channel's valence edge was 0.68 eV off (root mean square), where 0.5 was allowed and predicting no change gives 0.70. A change of insulator was 0.69 eV off for electrons, against 0.64, and 0.87 for holes, against 0.92. Without silica, both were about twice as far off as predicting no change. Against internal photoemission, the conduction edges of insulators other than silica lay 0.5 eV too low on silicon, on average, and 0.5 eV too high on germanium. Barriers for holes were 0.7 eV too high on average, and Al₂O₃'s and HfO₂'s on silicon 0.9 to 2.3 eV too high. Nine of the alloy channels weren't compared, SiGe among them. The channel's gap, which the barrier for electrons subtracts, is unchecked, as are the density, the permittivity and the bonds.", "properties": {}}, "caveats": ["The potential feels no long-range field, and it sets where the ions near the interface end up, and so the interface's dipole. Melting eight pairs again in r²SCAN moved their mean barriers by up to 0.7 eV, and the standard errors leave that out.", "A stack has a gap if r²SCAN gives it over 0.3 eV at its one k-point. The others are averaged in, and the mean is unsound if they are the majority.", "By our own rule, a cell is partly crystallised if its cations' strongest Bragg peak is over half a perfect crystal's. Glassy ones have 0.15 to 0.4 of it, and some lie between.", "The hybrid's gaps of these glasses can miss those of real films by about 2 eV either way. Silica's is 9.9 eV against a measured 8.9 (Afanas'ev and Stesmans, 2000)."], "this_stack": {"electron_barrier_ev": 0.368, "hole_barrier_ev": 2.936, "r2scan_gap_at_one_k_point_ev": 0.628}, "mean_of_all_stacks": {"electron_barrier_ev": null, "hole_barrier_ev": null, "percent_with_a_gap": 20.0}, "partly_crystallised": false, "strongest_bragg_peak_of_the_cations": 0.263, "mean_atom_of_the_channel_faces": {"bonds_to_insulator_anions": 2.062, "bonds_to_insulator_cations": 0.062, "bonds_along_the_face": 0.0, "share_with_under_four_bonds": 0.0}, "largest_force_left_ev_angstrom": 0.068, "quench_ps": 13.8, "structure_from_learned_potential": {"lattice_angstrom": [[10.88, 0.0, 0.0], [0.0, 10.88, 0.0], [0.0, 0.0, 35.428]], "sites_fractional": [["Si", 0.0204, 0.0213, 0.3816], ["Si", 0.2319, 0.2208, 0.3824], ["Si", 0.0247, 0.5245, 0.3877], ["Si", 0.2263, 0.7358, 0.3766], ["Si", 0.5279, 0.0181, 0.3846], ["Si", 0.7311, 0.2289, 0.3808], ["Si", 0.5175, 0.5187, 0.3874], ["Si", 0.7212, 0.7294, 0.3868], ["Si", 0.1242, 0.3744, 0.3486], ["Si", 0.3797, 0.1194, 0.3458], ["Si", 0.119, 0.8792, 0.3418], ["Si", 0.3788, 0.6228, 0.3461], ["Si", 0.6216, 0.3771, 0.3468], ["Si", 0.8769, 0.1261, 0.3441], ["Si", 0.625, 0.8717, 0.3461], ["Si", 0.8715, 0.6232, 0.3498], ["Si", 0.0012, 0.2538, 0.3074], ["Si", 0.2527, 0.0002, 0.3063], ["Si", 0.9925, 0.7465, 0.3075], ["Si", 0.2502, 0.4972, 0.3083], ["Si", 0.4989, 0.2513, 0.3076], ["Si", 0.7506, 0.9976, 0.3074], ["Si", 0.4993, 0.7505, 0.3072], ["Si", 0.7507, 0.4998, 0.3086], ["Si", 0.125, 0.125, 0.2687], ["Si", 0.375, 0.375, 0.2687], ["Si", 0.125, 0.625, 0.2687], ["Si", 0.375, 0.875, 0.2687], ["Si", 0.625, 0.125, 0.2687], ["Si", 0.875, 0.375, 0.2687], ["Si", 0.625, 0.625, 0.2687], ["Si", 0.875, 0.875, 0.2687], ["Si", 0.0, 0.0, 0.2303], ["Si", 0.25, 0.25, 0.2303], ["Si", 0.0, 0.5, 0.2303], ["Si", 0.25, 0.75, 0.2303], ["Si", 0.5, 0.0, 0.2303], ["Si", 0.75, 0.25, 0.2303], ["Si", 0.5, 0.5, 0.2303], ["Si", 0.75, 0.75, 0.2303], ["Si", 0.125, 0.375, 0.1919], ["Si", 0.375, 0.125, 0.1919], ["Si", 0.125, 0.875, 0.1919], ["Si", 0.375, 0.625, 0.1919], ["Si", 0.625, 0.375, 0.1919], ["Si", 0.875, 0.125, 0.1919], ["Si", 0.625, 0.875, 0.1919], ["Si", 0.875, 0.625, 0.1919], ["Si", 0.0, 0.25, 0.1535], ["Si", 0.25, 0.0, 0.1535], ["Si", 0.0, 0.75, 0.1535], ["Si", 0.25, 0.5, 0.1535], ["Si", 0.5, 0.25, 0.1535], ["Si", 0.75, 0.0, 0.1535], ["Si", 0.5, 0.75, 0.1535], ["Si", 0.75, 0.5, 0.1535], ["Si", 0.125, 0.125, 0.1152], ["Si", 0.375, 0.375, 0.1152], ["Si", 0.125, 0.625, 0.1152], ["Si", 0.375, 0.875, 0.1152], ["Si", 0.625, 0.125, 0.1152], ["Si", 0.875, 0.375, 0.1152], ["Si", 0.625, 0.625, 0.1152], ["Si", 0.875, 0.875, 0.1152], ["Si", 0.9981, 0.9977, 0.0743], ["Si", 0.2471, 0.2477, 0.0762], ["Si", 0.9949, 0.5037, 0.0769], ["Si", 0.2452, 0.7538, 0.0787], ["Si", 0.4956, 0.0067, 0.0754], ["Si", 0.7474, 0.2488, 0.075], ["Si", 0.5003, 0.5041, 0.0777], ["Si", 0.7542, 0.7469, 0.0737], ["Si", 0.1137, 0.3728, 0.0405], ["Si", 0.365, 0.1269, 0.034], ["Si", 0.1128, 0.8541, 0.0387], ["Si", 0.3717, 0.6305, 0.0418], ["Si", 0.6155, 0.3783, 0.0377], ["Si", 0.8671, 0.1201, 0.034], ["Si", 0.6181, 0.8725, 0.0389], ["Si", 0.8836, 0.6204, 0.0314], ["Si", 0.9835, 0.2646, 0.998], ["Si", 0.2579, 0.9559, 0.0023], ["Si", 0.02, 0.6513, 0.9767], ["Si", 0.2431, 0.5037, 0.0073], ["Si", 0.4494, 0.3054, 0.9998], ["Si", 0.7253, 0.9955, 0.9966], ["Si", 0.4751, 0.7664, 0.0009], ["Si", 0.7673, 0.4638, 0.9976], ["N", 0.6275, 0.0426, 0.8034], ["O", 0.5179, 0.2843, 0.9592], ["Nb", 0.8906, 0.8682, 0.9199], ["O", 0.387, 0.7436, 0.7048], ["Nb", 0.8705, 0.894, 0.4577], ["Nb", 0.8353, 0.1378, 0.8916], ["O", 0.4805, 0.02, 0.8915], ["O", 0.6112, 0.0531, 0.969], ["O", 0.7567, 0.0757, 0.7111], ["N", 0.9604, 0.9616, 0.4215], ["Nb", 0.4269, 0.5132, 0.6035], ["Nb", 0.7334, 0.9539, 0.8322], ["N", 0.5213, 0.2306, 0.4699], ["Nb", 0.1707, 0.1269, 0.9276], ["O", 0.4819, 0.6022, 0.8936], ["O", 0.7112, 0.504, 0.9545], ["Nb", 0.9472, 0.3634, 0.6152], ["O", 0.8115, 0.9224, 0.9677], ["N", 0.6446, 0.6397, 0.7837], ["Nb", 0.4681, 0.4027, 0.7815], ["O", 0.8433, 0.2566, 0.6456], ["O", 0.7338, 0.0099, 0.4688], ["Ta", 0.0258, 0.5864, 0.4812], ["N", 0.0276, 0.0596, 0.67], ["O", 0.1618, 0.5969, 0.9797], ["O", 0.8814, 0.503, 0.6138], ["O", 0.7978, 0.2094, 0.7706], ["N", 0.6321, 0.1219, 0.4005], ["O", 0.3409, 0.3536, 0.5838], ["Nb", 0.6839, 0.1697, 0.4557], ["Nb", 0.2286, 0.291, 0.5518], ["O", 0.7937, 0.4681, 0.7613], ["O", 0.5975, 0.4153, 0.8191], ["O", 0.0658, 0.7462, 0.795], ["O", 0.8662, 0.3858, 0.8229], ["O", 0.6623, 0.1955, 0.9027], ["O", 0.5614, 0.5256, 0.5794], ["O", 0.2141, 0.9739, 0.8933], ["Nb", 0.8792, 0.4734, 0.9073], ["O", 0.8633, 0.3516, 0.9859], ["O", 0.953, 0.5453, 0.95], ["O", 0.0335, 0.9423, 0.7344], ["Nb", 0.431, 0.578, 0.6858], ["O", 0.6345, 0.8103, 0.8399], ["Nb", 0.7485, 0.5084, 0.8173], ["O", 0.2309, 0.0139, 0.4733], ["O", 0.1905, 0.8711, 0.5381], ["O", 0.469, 0.829, 0.7691], ["O", 0.0032, 0.7726, 0.95], ["O", 0.788, 0.2404, 0.4954], ["O", 0.4608, 0.4642, 0.4276], ["O", 0.0683, 0.3786, 0.6562], ["O", 0.4666, 0.442, 0.6522], ["O", 0.7613, 0.7963, 0.4255], ["O", 0.9423, 0.4544, 0.506], ["O", 0.7518, 0.9725, 0.8905], ["Ta", 0.6473, 0.1216, 0.7546], ["Nb", 0.9334, 0.3189, 0.7746], ["O", 0.1376, 0.2093, 0.8807], ["O", 0.2903, 0.9799, 0.6798], ["O", 0.2678, 0.4105, 0.8599], ["Ta", 0.5104, 0.7342, 0.8082], ["O", 0.5265, 0.0204, 0.726], ["Nb", 0.2295, 0.698, 0.527], ["O", 0.2255, 0.1185, 0.554], ["O", 0.9616, 0.253, 0.7197], ["O", 0.2052, 0.2192, 0.7122], ["O", 0.1296, 0.1181, 0.3942], ["O", 0.3149, 0.609, 0.5605], ["Nb", 0.3411, 0.8939, 0.4536], ["O", 0.6189, 0.6237, 0.3982], ["O", 0.0819, 0.3552, 0.5699], ["Nb", 0.0191, 0.6922, 0.8451], ["O", 0.9909, 0.5326, 0.8749], ["N", 0.9606, 0.8236, 0.8717], ["O", 0.2669, 0.8033, 0.4167], ["O", 0.0708, 0.2298, 0.9614], ["Nb", 0.8893, 0.1487, 0.6848], ["O", 0.4561, 0.492, 0.739], ["Ta", 0.207, 0.2575, 0.8319], ["O", 0.7299, 0.5235, 0.8809], ["O", 0.3701, 0.7896, 0.4917], ["O", 0.3829, 0.8203, 0.8434], ["N", 0.0683, 0.2511, 0.8011], ["O", 0.9764, 0.9568, 0.5028], ["O", 0.6085, 0.6113, 0.6967], ["N", 0.4063, 0.5796, 0.8137], ["O", 0.2632, 0.9671, 0.7498], ["Nb", 0.334, 0.5675, 0.8608], ["O", 0.1802, 0.0037, 0.9664], ["O", 0.9425, 0.7279, 0.4703], ["O", 0.1296, 0.6315, 0.3892], ["O", 0.8449, 0.907, 0.7939], ["O", 0.8897, 0.3041, 0.9049], ["O", 0.7806, 0.2774, 0.4226], ["Nb", 0.3926, 0.9088, 0.7225], ["O", 0.3429, 0.4071, 0.9878], ["Nb", 0.9521, 0.8235, 0.7613], ["Ta", 0.5309, 0.1375, 0.9305], ["O", 0.4708, 0.959, 0.4251], ["O", 0.3209, 0.3263, 0.7931], ["O", 0.3727, 0.868, 0.9866], ["O", 0.0563, 0.1913, 0.5108], ["O", 0.3972, 0.651, 0.6369], ["O", 0.7476, 0.7411, 0.9171], ["O", 0.8623, 0.2736, 0.571], ["O", 0.9618, 0.0423, 0.9167], ["O", 0.862, 0.6419, 0.8232], ["Nb", 0.1385, 0.3809, 0.7053], ["O", 0.0011, 0.5018, 0.4326], ["O", 0.5493, 0.2629, 0.7569], ["O", 0.3371, 0.164, 0.9307], ["O", 0.2939, 0.3487, 0.5037], ["N", 0.8539, 0.7246, 0.7302], ["O", 0.2952, 0.2627, 0.4229], ["Nb", 0.9205, 0.2929, 0.5236], ["O", 0.2629, 0.4922, 0.6968], ["O", 0.0686, 0.6472, 0.5334], ["O", 0.1906, 0.6624, 0.8624], ["O", 0.5406, 0.6986, 0.9643], ["O", 0.2978, 0.1035, 0.8291], ["O", 0.85, 0.115, 0.8424], ["Nb", 0.7242, 0.6128, 0.7367], ["Ta", 0.1287, 0.0183, 0.5166], ["Nb", 0.1591, 0.0484, 0.7059], ["O", 0.0486, 0.4406, 0.7463], ["Nb", 0.3444, 0.9747, 0.862], ["O", 0.199, 0.6129, 0.4776], ["Ta", 0.6276, 0.6254, 0.9233], ["Nb", 0.3964, 0.3351, 0.4594]]}, "structure_after_r2scan": {"lattice_angstrom": [[10.88, 0.0, 0.0], [0.0, 10.88, 0.0], [0.0, 0.0, 35.428]], "sites_fractional": [["Si", 0.0205, 0.0222, 0.3813], ["Si", 0.2307, 0.2207, 0.382], ["Si", 0.0265, 0.5256, 0.3872], ["Si", 0.2262, 0.7365, 0.3763], ["Si", 0.5299, 0.0198, 0.385], ["Si", 0.7327, 0.2326, 0.3807], ["Si", 0.5185, 0.5215, 0.3865], ["Si", 0.7222, 0.7298, 0.3866], ["Si", 0.1252, 0.3755, 0.3484], ["Si", 0.38, 0.12, 0.3463], ["Si", 0.1192, 0.8798, 0.3418], ["Si", 0.3789, 0.6246, 0.346], ["Si", 0.6218, 0.3786, 0.3467], ["Si", 0.8771, 0.1281, 0.3443], ["Si", 0.6262, 0.8728, 0.3464], ["Si", 0.8723, 0.6236, 0.3499], ["Si", 0.0019, 0.2541, 0.3071], ["Si", 0.2532, 0.0006, 0.3062], ["Si", 0.9932, 0.7467, 0.3074], ["Si", 0.2508, 0.4983, 0.3081], ["Si", 0.4994, 0.2514, 0.3076], ["Si", 0.7512, 0.9987, 0.3073], ["Si", 0.5003, 0.7516, 0.307], ["Si", 0.7512, 0.5007, 0.3083], ["Si", 0.125, 0.125, 0.2687], ["Si", 0.375, 0.375, 0.2687], ["Si", 0.125, 0.625, 0.2687], ["Si", 0.375, 0.875, 0.2687], ["Si", 0.625, 0.125, 0.2687], ["Si", 0.875, 0.375, 0.2687], ["Si", 0.625, 0.625, 0.2687], ["Si", 0.875, 0.875, 0.2687], ["Si", 0.0, 0.0, 0.2303], ["Si", 0.25, 0.25, 0.2303], ["Si", 0.0, 0.5, 0.2303], ["Si", 0.25, 0.75, 0.2303], ["Si", 0.5, 0.0, 0.2303], ["Si", 0.75, 0.25, 0.2303], ["Si", 0.5, 0.5, 0.2303], ["Si", 0.75, 0.75, 0.2303], ["Si", 0.125, 0.375, 0.1919], ["Si", 0.375, 0.125, 0.1919], ["Si", 0.125, 0.875, 0.1919], ["Si", 0.375, 0.625, 0.1919], ["Si", 0.625, 0.375, 0.1919], ["Si", 0.875, 0.125, 0.1919], ["Si", 0.625, 0.875, 0.1919], ["Si", 0.875, 0.625, 0.1919], ["Si", 0.0, 0.25, 0.1535], ["Si", 0.25, 0.0, 0.1535], ["Si", 0.0, 0.75, 0.1535], ["Si", 0.25, 0.5, 0.1535], ["Si", 0.5, 0.25, 0.1535], ["Si", 0.75, 0.0, 0.1535], ["Si", 0.5, 0.75, 0.1535], ["Si", 0.75, 0.5, 0.1535], ["Si", 0.125, 0.125, 0.1152], ["Si", 0.375, 0.375, 0.1152], ["Si", 0.125, 0.625, 0.1152], ["Si", 0.375, 0.875, 0.1152], ["Si", 0.625, 0.125, 0.1152], ["Si", 0.875, 0.375, 0.1152], ["Si", 0.625, 0.625, 0.1152], ["Si", 0.875, 0.875, 0.1152], ["Si", 0.0025, 0.9947, 0.0746], ["Si", 0.2489, 0.2467, 0.0766], ["Si", 0.9972, 0.5021, 0.0776], ["Si", 0.2456, 0.7546, 0.0785], ["Si", 0.4987, 0.0058, 0.0752], ["Si", 0.7496, 0.2464, 0.0758], ["Si", 0.5015, 0.5032, 0.0781], ["Si", 0.7566, 0.7451, 0.0745], ["Si", 0.1172, 0.3729, 0.0413], ["Si", 0.3672, 0.1273, 0.0339], ["Si", 0.11, 0.8492, 0.0368], ["Si", 0.3758, 0.632, 0.0423], ["Si", 0.6166, 0.3733, 0.0396], ["Si", 0.8744, 0.1216, 0.0351], ["Si", 0.6252, 0.8714, 0.039], ["Si", 0.8835, 0.6166, 0.0331], ["Si", 0.9874, 0.2681, 0.9984], ["Si", 0.2592, 0.9584, 0.0043], ["Si", 0.0218, 0.6559, 0.9809], ["Si", 0.2466, 0.5046, 0.0088], ["Si", 0.4522, 0.3055, 0.0007], ["Si", 0.7365, 0.9984, 0.9983], ["Si", 0.4774, 0.7706, 0.0018], ["Si", 0.7683, 0.462, 0.0018], ["N", 0.6574, 0.0581, 0.7991], ["O", 0.5231, 0.2894, 0.9598], ["Nb", 0.9, 0.8674, 0.92], ["O", 0.4075, 0.7667, 0.7032], ["Nb", 0.8697, 0.895, 0.4573], ["Nb", 0.8508, 0.1397, 0.8917], ["O", 0.4961, 0.0083, 0.8977], ["O", 0.6136, 0.0596, 0.9754], ["O", 0.7916, 0.0681, 0.7092], ["N", 0.959, 0.9624, 0.4212], ["Nb", 0.4342, 0.5183, 0.5998], ["Nb", 0.7634, 0.9664, 0.8278], ["N", 0.5203, 0.2318, 0.4684], ["Nb", 0.1789, 0.1259, 0.9288], ["O", 0.4976, 0.6031, 0.8942], ["O", 0.6981, 0.5184, 0.9641], ["Nb", 0.9582, 0.373, 0.6141], ["O", 0.8188, 0.9451, 0.9642], ["N", 0.6674, 0.669, 0.7712], ["Nb", 0.5013, 0.4197, 0.7759], ["O", 0.8718, 0.2711, 0.6513], ["O", 0.734, 0.0115, 0.4686], ["Ta", 0.0274, 0.5869, 0.4798], ["N", 0.0549, 0.06, 0.6617], ["O", 0.1623, 0.5964, 0.9817], ["O", 0.8942, 0.5146, 0.615], ["O", 0.8367, 0.2181, 0.7645], ["N", 0.6345, 0.1246, 0.4], ["O", 0.347, 0.3584, 0.5822], ["Nb", 0.6839, 0.1707, 0.4548], ["Nb", 0.2331, 0.2949, 0.5504], ["O", 0.8128, 0.5028, 0.7407], ["O", 0.6477, 0.4392, 0.8103], ["O", 0.0657, 0.7427, 0.7903], ["O", 0.9222, 0.4169, 0.8039], ["O", 0.6786, 0.184, 0.9073], ["O", 0.5694, 0.5306, 0.5759], ["O", 0.2345, 0.9726, 0.8924], ["Nb", 0.9029, 0.4745, 0.9069], ["O", 0.8667, 0.3552, 0.9859], ["O", 0.9586, 0.5523, 0.9503], ["O", 0.0769, 0.9468, 0.7284], ["Nb", 0.4443, 0.61, 0.6796], ["O", 0.6611, 0.8231, 0.833], ["Nb", 0.7866, 0.5251, 0.7954], ["O", 0.2309, 0.0146, 0.4729], ["O", 0.1907, 0.8734, 0.5381], ["O", 0.4667, 0.8516, 0.7698], ["O", 0.0035, 0.7762, 0.953], ["O", 0.7862, 0.2406, 0.4966], ["O", 0.4608, 0.4673, 0.4265], ["O", 0.0935, 0.389, 0.6515], ["O", 0.4782, 0.4605, 0.6486], ["O", 0.7615, 0.7959, 0.4257], ["O", 0.9451, 0.4542, 0.5059], ["O", 0.7752, 0.9705, 0.8853], ["Ta", 0.6832, 0.1356, 0.7513], ["Nb", 0.9947, 0.3003, 0.7711], ["O", 0.1773, 0.2177, 0.8808], ["O", 0.3176, 0.99, 0.6764], ["O", 0.3061, 0.4219, 0.8579], ["Ta", 0.5362, 0.747, 0.803], ["O", 0.5561, 0.0351, 0.7232], ["Nb", 0.2297, 0.7011, 0.5261], ["O", 0.2309, 0.1235, 0.5526], ["O", 0.0315, 0.2016, 0.7209], ["O", 0.2576, 0.2383, 0.6978], ["O", 0.1284, 0.1191, 0.3947], ["O", 0.3182, 0.6104, 0.5587], ["Nb", 0.3438, 0.8964, 0.4528], ["O", 0.6195, 0.6254, 0.3986], ["O", 0.0876, 0.361, 0.5698], ["Nb", 0.0338, 0.6886, 0.8426], ["O", 0.0089, 0.5309, 0.8712], ["N", 0.9786, 0.8121, 0.8727], ["O", 0.2685, 0.8065, 0.4161], ["O", 0.0766, 0.2309, 0.9619], ["Nb", 0.9226, 0.1432, 0.6834], ["O", 0.4783, 0.5043, 0.7331], ["Ta", 0.2548, 0.2597, 0.8339], ["O", 0.7477, 0.5217, 0.8924], ["O", 0.3704, 0.7928, 0.4912], ["O", 0.4142, 0.8085, 0.8458], ["N", 0.117, 0.239, 0.8023], ["O", 0.9786, 0.9588, 0.502], ["O", 0.6206, 0.6462, 0.684], ["N", 0.4464, 0.5855, 0.811], ["O", 0.2923, 0.0178, 0.7458], ["Nb", 0.3632, 0.5836, 0.8574], ["O", 0.1852, 0.0037, 0.9665], ["O", 0.9451, 0.7283, 0.4699], ["O", 0.1299, 0.634, 0.3908], ["O", 0.8808, 0.929, 0.7901], ["O", 0.9081, 0.3021, 0.9038], ["O", 0.7811, 0.2801, 0.4228], ["Nb", 0.416, 0.9369, 0.7213], ["O", 0.3454, 0.407, 0.989], ["Nb", 0.9786, 0.8419, 0.7553], ["Ta", 0.5407, 0.1372, 0.9348], ["O", 0.4772, 0.9606, 0.426], ["O", 0.3662, 0.3337, 0.7929], ["O", 0.3739, 0.8715, 0.9886], ["O", 0.0535, 0.193, 0.5126], ["O", 0.4029, 0.6675, 0.6314], ["O", 0.7584, 0.749, 0.9201], ["O", 0.8637, 0.2857, 0.5727], ["O", 0.9822, 0.0442, 0.9138], ["O", 0.8623, 0.6451, 0.8236], ["Nb", 0.1798, 0.3913, 0.6967], ["O", 0.0022, 0.4989, 0.4321], ["O", 0.5891, 0.2796, 0.7531], ["O", 0.3466, 0.1565, 0.9345], ["O", 0.2925, 0.3519, 0.5025], ["N", 0.874, 0.7602, 0.7217], ["O", 0.293, 0.2644, 0.4224], ["Nb", 0.9179, 0.2954, 0.5238], ["O", 0.2803, 0.5241, 0.692], ["O", 0.0714, 0.6465, 0.533], ["O", 0.2089, 0.6655, 0.8548], ["O", 0.5406, 0.7134, 0.9635], ["O", 0.3476, 0.1087, 0.8337], ["O", 0.8637, 0.1315, 0.8415], ["Nb", 0.7401, 0.6501, 0.7227], ["Ta", 0.13, 0.0199, 0.5161], ["Nb", 0.1841, 0.0687, 0.6989], ["O", 0.0833, 0.4218, 0.7399], ["Nb", 0.3711, 0.9665, 0.8645], ["O", 0.1997, 0.6181, 0.4766], ["Ta", 0.6387, 0.6293, 0.9268], ["Nb", 0.3963, 0.3384, 0.4577]]}, "definitions": "The barrier for holes is the channel's valence edge less the insulator's, and that for electrons is the insulator's conduction edge less the channel's. By our own rule, the glass's valence edge passes over one filled level for every 20 anions, which in oxides usually puts it 0.2 to 0.7 eV under the highest, and with nitrogen can put it further. Its conduction edge passes over up to as many empty levels that are spread over fewer than ten atoms.", "notes_on_the_results": {"why_null": "Most of this design's stacks have no gap, so charge can cross their interfaces and pin the line-up. The mean barriers are left null, as are those of each stack with no gap."}, "run_times": ["r²SCAN and HSE06 on the channel's crystal in our DFT code (8 atoms): 26 s on 16 vCPUs (Intel Xeon).", "melt, quench and vibrations of the glass with PET-MAD, 6 runs (101 atoms): 965 to 2,262 s each on 4 vCPUs (AMD EPYC, Intel Xeon).", "r²SCAN relaxation of the glass in our DFT code, 6 runs (101 atoms): 347 to 803 s each on 16 vCPUs (AMD EPYC, Intel Xeon).", "levels of the glass in our DFT code, once with HSE06 and twice with dielectric-dependent PBE0, 6 runs (101 atoms): 312 to 714 s each on 16 vCPUs (AMD EPYC, Intel Xeon).", "melt and quench of the insulator on the channel with PET-MAD, 10 runs (218 atoms): 472 to 1,158 s each on 16 vCPUs (AMD EPYC, Intel Xeon).", "r²SCAN relaxation of the stack in our DFT code, 10 runs (218 atoms): 178 to 556 s each on 16 vCPUs (AMD EPYC, Intel Xeon)."]}